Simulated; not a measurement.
{"formula": "KCuF5", "space_group": "Immm", "property": "a calculation that gave no result", "of": {"calculation": "magnetocrystalline anisotropy", "settings": {"functional": "r2SCAN", "self-consistent": false}}, "method": {"name": "magnetocrystalline anisotropy, for the crystal as relaxed in r²SCAN", "program": "dft"}, "notes": ["The remaining notes are on the crystal's structure and ground state.", "r²SCAN can choose the wrong magnetic order, or give one to a crystal that really has none."], "caution": "The crystal's structure or ground state is in some doubt; see the notes after the results.", "structure": {"cell": {"a": 3.899, "b": 5.87, "c": 8.517}, "sites": [["K", "2a", 0, 0, 0], ["Cu", "2c", 0.5, 0.5, 0], ["F", "2d", 0.5, 0, 0.5], ["F", "8l", 0, 0.2156, 0.3567]], "relaxed_in": "r²SCAN", "starting_structure": "a calculated one from the Alexandria database"}, "ground_state": {"method": "r²SCAN", "program": "dft", "energy_above_hull_meV_per_atom": 20, "magnetic_order": "antiferromagnetic"}, "notes_on_the_results": {"notes": ["The anisotropy is not settled, since second variation couldn't be solved, and self-consistent runs alone aren't made for an order of so low a symmetry. The finest k-mesh has 100 points, with a smearing of 0.05 eV.", "The remaining notes are on the crystal's structure and ground state.", "Without a U, the gap in r²SCAN of a compound with moments on an open d shell can be several times too narrow."]}, "run_times": {"this_calculation": ["r²SCAN single point with force-theorem magnetic anisotropy, stopped by an error (14 atoms, 100 k-points, spin-polarised): 38 s on 16 vCPUs (Intel Xeon).", "r²SCAN single point (14 atoms, 100 k-points, spin-polarised): 67 s on 4 vCPUs (Intel Xeon).", "pymatgen, Ewald sums of magnetic dipoles: 1 s on 4 vCPUs (AMD EPYC).", "Together these used 15 vCPU-minutes."]}}